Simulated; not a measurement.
{"property": "capture of carriers at a defect's level", "host": "wurtzite AlN", "formula": "AlN", "space_group": "P6_3mc", "defect": "C on a site of N next to Ga on a site of Al", "symbol": "C_N–Ga_Al", "level": "(+3/+2)", "method": "Every value is calculated by DFT, and not measured, in our plane-wave PAW DFT code. Each is under its method's name: the screened hybrid HSE06; DD-r²SCAN, which is r²SCAN with a share of 1/ε∞ = 0.236 of unscreened exact exchange; the middle-range hybrid HISS; or plain r²SCAN, whose gap is too narrow. The cell has 160 sites, on r²SCAN's lattice, with one mean-value k-point and smooth cutoffs centred on 480 eV (HSE06 and HISS) and 510 eV (DD-r²SCAN and r²SCAN). Each charge's start came from a search of many sites, shapes and spins in r²SCAN and HSE06, on an earlier build. HSE06 relaxed those starts. To find two states that a downhill path joins, one charge's structure is then given the other charge and relaxed. Each method relaxed both states at those spins, and followed each along the line through the minima, with closed shells kept unpolarised. Lower electronic states were searched for at both minima's structures, and not at the other points. The points take a looser SCF tolerance than the default, which moved a test's energy by under 0.2 meV. Where the carrier leaves its orbital on the defect, the difference of the two curves is extended as a straight line. Levels have Kumagai and Oba's correction (Phys. Rev. B 89, 195205), and count from that method's own band edges. The ions beyond the cell are added, as a second vibration that a point charge displaces, to the relaxation energies, Huang–Rhys factors, light, barriers and cross-sections. Cross-sections follow Alkauskas, Yan and Van de Walle (Phys. Rev. B 90, 075202), on each method's anharmonic curves. All take HSE06's electron–phonon coupling with the bands within 26 meV of the edge, uncorrected for the cell's charge, and a point charge's Sommerfeld factor at HSE06's harmonic mean mass. That analysis is by our own code. There is no spin–orbit coupling, dispersion term, vibrational entropy or narrowing of the gap by vibrations.", "lab_check": {"result": "This kind missed most of the marks that were set before it was compared with measurements. Only its levels passed. The figures are HSE06's, mostly for Si, Ge and GaN, and no gate oxide or silicon nitride was checked.", "levels": "Passed in HSE06 and DD-r²SCAN, and missed in the other two. 55 of 57 were found, and missed by 0.13 eV on average (10% of the gap), and by up to 0.67. DD-r²SCAN's missed by 0.13, HISS's by 0.18 and r²SCAN's by 0.28. Differences within a host missed by 0.14 eV, which is 90% of their mean size, though those over 0.2 eV had the right sign in 93% of pairs. The only three in oxides (Ga₂O₃ and ZnO) were all about 0.4 eV too shallow (34 to 71% of their depth). HSE06's gaps of GaN and AlN are 8% too narrow, and the other hybrids' 5 to 16% too wide. Oxides' gaps may be further off.", "relaxation_energies": "Missed. 20 were too large by 0.17 eV on average (53% of the measured mean), as an offset and not a factor, and the other hybrids' were larger still. In GaN about 0.07 eV of that comes from how the measured ones are defined. Changes within a host were good to 28%, and those over 0.1 eV had the right sign in 96% of pairs. Ten phonon energies were 37% too low, largely as they leave out the ions beyond the cell.", "light": "Missed. All 16 energies were too low, by 0.45 eV on average (17%; DD-r²SCAN's missed by 12% and HISS's by 11%) and by up to 1.3 in ZnO, though changes over 0.2 eV within a host all had the right sign. Ten widths in GaN were within 11% on average, but their order was unreliable.", "cross_sections": "Missed badly. 30 of 44 got a value. The 16 that release under three times their relaxation energy were off by a median factor of 10, and by up to 10⁵. The other 14 were off by a median factor of about 6,000, and by up to 10¹⁰ or more, nearly all too low, as were all 7 at attractive centres.", "barriers": "Missed. The cross-sections' own had a value for only 11, which missed by 0.02 eV on average, or as much as their size. Of the 16 classical barriers on the curves, 8 were under 0.1 eV, and the rest were 0.12 to 2.3 eV. So a high barrier or a small cross-section here doesn't show that the real capture is slow."}, "known_error": "A random sample, of 69 levels of 25 defects, was repeated in HSE06 in a cell about twice as large, at one k-point. In gaps over 2 eV the levels moved by 0.3% of the gap on average, the relaxation energies by 1.5% of their mean and the barriers by 5% of theirs. In narrower gaps those were 1.3%, 7% and 27%, the last mostly in a few cases. Cross-sections typically moved under twofold, but at worst by over 10⁵ (in Ge). By the later, fuller set of those repeats, about one in nine distances between the minima, and one in seven Huang–Rhys factors, moved by 10% or more. Searching 26 crossings in all coordinates changed their barriers by about 20% of their mean, and lowered 5 by over 0.1 eV. In a small cell, VASP's HSE06 repeated 172 sums of the two relaxation energies to 0.3% of their mean in the wider gaps, and to 0.5% in the narrower. In one more it ended in another electronic state, and was 55% higher. A barrier that rests on an extended curve is rough. Searching 61 defects again, with three times the random moves, found a lower state at 7 of their 183 stable charges (4%).", "definitions": "Q is the mass-weighted distance along the straight line from the higher charge's minimum (x = 0) to the lower's (x = 1). A charge's relaxation energy is its energy at the other's structure above its own minimum. Its phonon energy is from the cell's curvature along Q about that minimum, and its Huang–Rhys factor counts the phonons in its relaxation. A barrier on the curves is the least classical energy at which the two states meet, with the carrier at its band's edge. Tunnelling or a crossing off the line can make a real activation energy far lower, and a repulsive centre's field adds to it. Marcus's is (released − λ)²/4λ, for the mean relaxation energy λ, where the two are within twofold. A capture is inverted if it releases more than the final charge's relaxation energy. Light's energies are vertical ones, between the level and that band's edge. They're given where they lie in the gap and both charges keep the carrier on the defect, and don't show that it glows. A width is at half height, for a Gaussian. It takes one vibration along the line for all those in the cell, and so is narrower than they would give wherever soft and stiff ones both take part. A cross-section is for direct capture by many phonons alone, into one final structure, and is the coefficient over √(3kT/m), with the density-of-states mass. It leaves out capture through excited or hydrogen-like states, other vibrations, Auger capture and light, so a real one can be far larger. The carrier is taken to be in its band, though many oxides trap holes by themselves. A host's atom between the sites, with an empty site beside it, has sometimes just swung aside by about 1 Å, with its bonds whole. A small v is a vacancy.", "notes_with_values_in_HSE06_unless_they_name_another_method": ["Some of these results are doubtful; see the notes after them."], "band_gap_eV": {"HSE06": 5.59, "DD-r²SCAN": 6.65, "HISS": 6.62, "r²SCAN": 4.91}, "level_above_valence_band_eV": {"HSE06": 2.07, "DD-r²SCAN": 2.48, "HISS": 2.51, "r²SCAN": 1.45}, "distance_between_the_minima_u½Å": {"HSE06": 1.71, "DD-r²SCAN": 1.67, "HISS": 1.67, "r²SCAN": 1.76}, "longest_move_of_an_atom_Å": {"HSE06": 0.26, "DD-r²SCAN": 0.26, "HISS": 0.25, "r²SCAN": 0.27}, "part_of_each_relaxation_energy_from_ions_beyond_the_cell_eV": 0.2, "states": [{"charge": 3, "net_spin_μB": 0, "structure_in_HSE06": "One C lies 0.73 Å from a 4-fold site of Al, with 2 N at 1.37 to 1.38 Å and 1 Ga at 1.89 Å. One Ga lies between the sites, with 1 C at 1.89 Å, 2 N at 2.00 to 2.29 Å and 2 Al at 2.51 to 2.63 Å. A 4-fold site of N is empty, 2.28 Å from the C and 1.18 Å from the Ga. Those two atoms are 1.89 Å apart. Of the host's other atoms, these have drawn together: Al–N from 3.08 to 2.23 Å.", "relaxation_energy_eV": {"HSE06": 1.24, "DD-r²SCAN": 1.31, "HISS": 1.34, "r²SCAN": 1.18}, "phonon_energy_meV": {"HSE06": 57, "DD-r²SCAN": 60, "HISS": 60, "r²SCAN": 55}, "Huang_Rhys_factor": {"HSE06": 20.0, "DD-r²SCAN": 20.0, "HISS": 21.0, "r²SCAN": 20.0}}, {"charge": 2, "net_spin_μB": 1, "structure_in_HSE06": "One C lies 0.86 Å from a 4-fold site of Al, with 2 N at 1.47 Å and 1 Ga at 1.87 Å. One Ga lies between the sites, with 1 C at 1.87 Å, 2 N at 1.97 to 2.36 Å and 2 Al at 2.51 to 2.59 Å. A 4-fold site of N is empty, 2.17 Å from the C and 1.21 Å from the Ga. Those two atoms are 1.87 Å apart.", "relaxation_energy_eV": {"HSE06": 0.99, "DD-r²SCAN": 1.06, "HISS": 1.1, "r²SCAN": 0.95}, "phonon_energy_meV": {"HSE06": 49, "DD-r²SCAN": 53, "HISS": 54, "r²SCAN": 47}, "Huang_Rhys_factor": {"HSE06": 18.0, "DD-r²SCAN": 18.0, "HISS": 19.0, "r²SCAN": 18.0}}], "electron_capture": {"reaction": "C_N–Ga_Al(+3) + e⁻ → C_N–Ga_Al(+2)", "centre": "attractive", "energy_released_eV": {"HSE06": 3.52, "DD-r²SCAN": 4.16, "HISS": 4.1, "r²SCAN": 3.45}, "barrier_rests_on_an_extended_curve_in": "DD-r²SCAN and HISS", "barrier_on_the_curves_eV": {"HSE06": "not found, as too few points count", "DD-r²SCAN": "over 2.5", "HISS": "over 2.5", "r²SCAN": "not found, as too few points count"}, "Marcus's_barrier_eV": {"HSE06": 1.3, "DD-r²SCAN": 1.86, "HISS": 1.7, "r²SCAN": 1.34}, "emitted_light_eV": {"HSE06": 2.53, "DD-r²SCAN": 3.1, "HISS": 3.0, "r²SCAN": 2.5}, "its_width_at_0_K_eV": {"HSE06": 0.53, "DD-r²SCAN": 0.56, "HISS": 0.57, "r²SCAN": 0.51}, "absorbed_light_that_frees_the_carrier_eV": {"HSE06": 4.76, "DD-r²SCAN": 5.48, "HISS": 5.45, "r²SCAN": 4.63}, "doubts_on_the_cross_section": "An attractive centre often captures much faster through its hydrogen-like states.", "direct_multiphonon_cross_section_at_300_K_cm²": {"DD-r²SCAN": "under 1e-24", "HISS": "under 1e-24"}, "in_HSE06": {"coupling_eV_per_u½Å": 0.082, "coupling_taken_at": "C_N–Ga_Al(+2)", "Sommerfeld_factor_at_300_K": 33.0}}, "hole_capture": {"reaction": "C_N–Ga_Al(+2) + h⁺ → C_N–Ga_Al(+3)", "centre": "repulsive", "energy_released_eV": {"HSE06": 2.07, "DD-r²SCAN": 2.48, "HISS": 2.51, "r²SCAN": 1.45}, "barrier_rests_on_an_extended_curve_in": "DD-r²SCAN, HISS and r²SCAN", "barrier_on_the_curves_eV": {"r²SCAN": 0.02}, "Marcus's_barrier_eV": {"HSE06": 0.21, "DD-r²SCAN": 0.35, "HISS": 0.34, "r²SCAN": 0.04}, "emitted_light_eV": {"HSE06": 0.84, "DD-r²SCAN": 1.17, "HISS": 1.17, "r²SCAN": 0.27}, "its_width_at_0_K_eV": {"HSE06": 0.65, "DD-r²SCAN": 0.68, "HISS": 0.7}, "absorbed_light_that_frees_the_carrier_eV": {"HSE06": 3.06, "DD-r²SCAN": 3.55, "HISS": 3.62, "r²SCAN": 2.4}, "doubts_on_the_cross_section": "With the coupling at C_N–Ga_Al(+2) instead, HSE06 gives 6.6e-23 cm². A point charge overstates the repulsion of so heavy or weakly screened a carrier.", "direct_multiphonon_cross_section_at_300_K_cm²": {"HSE06": 9.7e-22, "DD-r²SCAN": 7.2e-23, "HISS": 1e-22, "r²SCAN": 1.7e-20}, "its_range_among_the_hybrids_in_decades": 1.1, "in_HSE06": {"coupling_eV_per_u½Å": 0.027, "coupling_taken_at": "C_N–Ga_Al(+3)", "Sommerfeld_factor_at_300_K": 4.3e-06, "coefficient_at_300_K_cm³_per_s": 9e-15, "cross_section_cm²": {"150 K": 1.4e-23, "450 K": 9.4e-21}, "its_activation_energy_near_300_K_eV": 0.15}}, "agreement_between_methods": {"the_level_lies": {"in the gap's lower half": "HSE06, DD-r²SCAN, HISS and r²SCAN"}, "the_lower_barrier_on_the_curves_is": {"the hole's": "DD-r²SCAN and HISS"}, "the_electron's_capture_is": {"inverted": "HSE06, DD-r²SCAN, HISS and r²SCAN"}, "the_hole's_capture_is": {"inverted": "HSE06, DD-r²SCAN, HISS and r²SCAN"}, "range_of_λ_among_the_hybrids_as_percent_of_its_mean": 9}, "atoms_in_HSE06": {"orbital_that_takes_the_carrier": "By Löwdin's projections at x = 0.5 and one k-point, which can make like atoms differ, it has 48% on C1 (mostly p), 9% on N2 (mostly p), 8% on N1 (mostly p) and 6% on N3 (mostly p), and 2% on the half of the atoms that is furthest from the defect.", "bonds_and_near_distances_that_change_most_Å_from_+3_to_+2": ["Al3–N5 2.234 → 2.411", "N1–Al4 2.094 → 1.986", "N1–Al6 2.126 → 2.023", "N1–C1 1.373 → 1.474", "Al5–N2 2.126 → 2.038", "N2–C1 1.381 → 1.465"], "columns": "atom | place at x = 0, in Å from the defect's middle | move to x = 1, in Å | moments at x = 0 and 1, in μB | Bader charges likewise", "nearest_atoms": ["C1 | 0.57 0.98 0.71 | 0.16 -0.21 0.03 | 0.00 0.45 | 0.60 0.04", "Ga1 | -0.55 0.03 -0.47 | -0.01 0.04 0.06 | 0.00 0.05 | 0.36 0.33", "N1 | 0.25 0.93 2.04 | -0.04 -0.06 0.07 | 0.00 0.08 | -1.88 -1.94", "N2 | 1.53 1.72 0.04 | 0.04 -0.01 -0.05 | 0.00 0.10 | -1.91 -1.95", "N3 | -1.72 1.63 -0.34 | -0.01 0.01 0.00 | 0.00 0.04 | -2.21 -2.24", "Al1 | 1.66 -2.00 0.38 | -0.02 0.10 0.02 | 0.00 0.04 | 2.39 2.39", "Al2 | -1.76 -2.01 0.35 | 0.00 0.01 -0.01 | 0.00 0.00 | 2.38 2.37", "N4 | -0.06 0.76 -2.59 | 0.00 0.01 -0.02 | 0.00 0.00 | -2.40 -2.41", "Al3 | -0.06 -1.11 -2.80 | -0.02 0.00 0.13 | 0.00 0.00 | 2.46 2.44", "Al4 | -0.01 -1.01 2.80 | 0.02 0.03 0.01 | 0.00 0.02 | 2.47 2.48", "Al5 | 1.53 1.69 -2.08 | 0.00 0.00 0.04 | 0.00 0.01 | 2.47 2.48", "Al6 | -1.58 1.72 2.79 | 0.05 -0.02 -0.03 | 0.00 0.02 | 2.48 2.47", "N5 | -0.03 -1.01 -5.03 | 0.00 0.00 -0.05 | 0.00 0.00 | -2.51 -2.50"]}, "curves_in_HSE06": {"columns": "x | Q in u½Å | the cell's energy in eV above its own minimum, of C_N–Ga_Al(+3) | of C_N–Ga_Al(+2). Brackets mark a point that the curve leaves out, as one charge's electrons are changing their state there or before it, and a dash one that wasn't obtained.", "points": ["-1.50 | -2.57 | 2.598 | –", "-1.10 | -1.88 | 1.399 | (3.146)", "-0.72 | -1.24 | 0.602 | 2.149", "-0.36 | -0.61 | 0.145 | 1.381", "0.00 | 0.00 | 0.000 | 0.786", "0.25 | 0.43 | 0.070 | 0.455", "0.50 | 0.85 | 0.274 | 0.207", "0.75 | 1.28 | 0.603 | 0.053", "1.00 | 1.71 | 1.037 | 0.000", "1.41 | 2.41 | 1.897 | 0.141", "1.85 | 3.16 | 2.854 | 0.582", "2.34 | 4.00 | (3.936) | 1.362", "2.92 | 4.98 | – | 2.634"]}, "host_crystal": {"primitive_cell_Å": ["3.1071 0.0000 0.0000", "-1.5536 2.6908 0.0000", "0.0000 0.0000 4.9789"], "supercell_matrix": [[-4, 0, 0], [1, -2, 2], [2, 5, 0]], "nearest_image_Å": 12.4, "means_over_directions_in_r²SCAN": {"optical_permittivity": 4.24, "static_permittivity": 8.23, "mean_longitudinal_optical_phonon_meV": 113}, "masses_of_one_band_and_valley_in_HSE06": {"electron": {"density_of_states": 0.3, "harmonic_mean": 0.3}, "hole": {"density_of_states": 1.6, "harmonic_mean": 0.64}}}, "notes_on_the_results": {"notes_with_values_in_HSE06_unless_they_name_another_method": ["In C_N–Ga_Al(+3), Ga has left its site.", "C_N–Ga_Al(+3) is never the lowest charge (a negative U), by at least 0.05 eV: +5 and +1 are equal at 0.42 eV from the valence band's edge.", "This C_N–Ga_Al(+2) lies 1.21 eV above the lowest that was found at that charge, which has a net spin of 3 μB against this one's 1. The level between the two charges' lowest states is at 0.87 eV from the valence band's edge.", "In C_N–Ga_Al(+2), Ga has left its site.", "C_N–Ga_Al(+2) is never the lowest charge (a negative U), by at least 0.50 eV: +5 and +1 are equal at 0.42 eV from the valence band's edge.", "One carrier changes the net spin by only 1 μB, so no single capture joins the two charges' lowest states."]}, "run_times": ["HSE06 relaxation and search for lower electronic states in our DFT code, 4 runs (160 atoms): 19 to 27 s each on one H100.", "HSE06 in our DFT code: both charges' relaxations, the points of both curves, and the searches for lower electronic states (160 atoms): 111 s on one H100.", "HSE06 relaxation of the perfect supercell, and band edges in the primitive cell, in our DFT code (160 atoms): 16 s on one H200.", "HSE06 electron–phonon couplings with the band edges in our DFT code (160 atoms): 78 s on one H100.", "DD-r²SCAN in our DFT code: both charges' relaxations, the points of both curves, and the searches for lower electronic states (160 atoms): 162 s on one H100.", "DD-r²SCAN relaxation of the perfect supercell, and band edges in the primitive cell, in our DFT code (160 atoms): 17 s on one H200.", "HISS in our DFT code: both charges' relaxations, the points of both curves, and the searches for lower electronic states (160 atoms): 162 s on one H100.", "HISS relaxation of the perfect supercell, and band edges in the primitive cell, in our DFT code (160 atoms): 34 s on one H200.", "r²SCAN in our DFT code: both charges' relaxations, the points of both curves, and the searches for lower electronic states (160 atoms): 444 s on 32 vCPUs (Intel Xeon 6975P-C).", "r²SCAN relaxation of the perfect supercell, and band edges in the primitive cell, in our DFT code (160 atoms): 12 s on one H200."]}